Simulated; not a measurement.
{"formula": "CaLa2Ir", "space_group": "R3m", "property": "magnetic ground state among collinear orders", "method": {"name": "r²SCAN", "program": "dft", "known_error": "On metals with no moment on V to Ni or in an f shell in our tests, it told rightly whether a magnet has a net moment or is an antiferromagnet in 4 of 7, gave moments to 7 of 18 that have no magnetic order, and made weak magnets' moments several times too large. Its competing phases and elements may have used any of our builds. Put on one zero, their energies agreed within 0.13 meV per atom in nine of ten, but about one magnetic run in fifty ended in another state."}, "notes": ["The moments are spins alone, and a site's is that within a sphere whose radius is about 0.4 of its atom's shortest bond.", "The values leave out spin–orbit coupling."], "caution": "Some of these results are doubtful; see the notes after them.", "structure": {"cell": {"a": 4.196, "c": 29.828}, "sites": [["Ca", "3a", 0, 0, 0], ["La", "3a", 0, 0, 0.219], ["La", "3a", 0, 0, 0.45], ["Ir", "3a", 0, 0, 0.8349]], "relaxed_in": "r²SCAN", "starting_structure": "a calculated one from the Alexandria database"}, "values": {"magnetic_order": "antiferromagnetic", "kind_of_order_is_decided_in_this_method": true, "net_moment_μB_per_formula_unit": 0.0, "site_moments_μB": {"Ca": [0.09, -0.09]}, "list_of_orders": [{"order": "the ground state's order", "energy_meV_per_magnetic_atom": -12.0}, {"order": "parallel spins", "energy_meV_per_magnetic_atom": 0}, {"order": "no moments", "energy_meV_per_magnetic_atom": 9.9}]}, "ground_state": {"method": "r²SCAN", "program": "dft", "energy_above_hull_meV_per_atom": 26}, "notes_on_the_results": {"notes": ["By their coarse meshes of k-points, the list's energies can be several meV off.", "Spins are parallel out to 8.39 Å, and opposed in all of the Ca–Ca pairs at 10.23 Å and in all at 11.06 Å. The spins form alternating (001) layers, 9.9 Å apart. DFT often gives a metal weak moments that the real one lacks, so this one's may not be real.", "This is the lowest state found from seven collinear starts. The list's distances and energies, per Ca, are from rougher runs with fewer k-points, on the structure relaxed from parallel spins. With the two compared states relaxed and with the full k-points, this state lies 5.7 meV per Ca below parallel spins."]}}